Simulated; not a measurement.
{"formula": "PbO", "space_group": "P4/nmm", "property": "the electronic and static permittivities, Born charges and optical vibrations at Γ", "method": {"name": "the dielectric response, starting from the crystal as relaxed in r²SCAN", "program": "our DFT code", "run_in": "r²SCAN", "as_run": ["Our DFT code calculated the response to a field and the vibrations at Γ by perturbation theory in r²SCAN, for the relaxed crystal."], "by_quantity": ["birefringence: r²SCAN, of the electrons alone, at long wavelengths; in size", "refractive index: r²SCAN, of the electrons alone, at long wavelengths"], "in_general": "Perturbation theory gives the electronic permittivity and, except in most magnets, the Born charges. Where it can't take the ground state's functional, another stands in. Harmonic vibrations give the ions' part. Against measurements, r²SCAN's electronic permittivity was typically 5% off (HSE06's 2%), at worst 31% high or 66% low, and the top frequency 3%. Across 120 crystals, r²SCAN's static permittivity was typically 4% off below 20, and 21% above. Our DFT code gives the electrons' response and force constants. A repeat uses VASP. Our own scripts take slopes where runs give only forces or Berry phases, impose symmetry and sum rules, find the modes, and apply Gonze and Lee's formulas."}, "notes": ["Our DFT code calculated the response to a field and the vibrations at Γ by perturbation theory in r²SCAN, for the relaxed crystal."], "structure": {"origin_choice": 2, "cell": {"a": 3.987, "c": 5.333}, "sites": [["Pb", "2c", 0.25, 0.25, 0.2228], ["O", "2a", 0.75, 0.25, 0]], "relaxed_in": "r²SCAN", "starting_structure": "a measured one from the Crystallography Open Database"}, "values": {"electronic_permittivity": 5.55, "static_permittivity": 14.5, "refractive_index": 2.356, "birefringence": 0.082, "lowest_optical_vibration_at_Γ_in_cm⁻¹": 83, "highest_vibration_at_Γ_without_the_longitudinal_shift_in_cm⁻¹": 414, "highest_vibration_at_Γ_with_the_longitudinal_shift_in_cm⁻¹": 488}, "notes_on_the_results": {"notes": ["Electronic permittivity ε∞, with the ions held: 5.68 in the plane of a and b and 5.29 along c, with a mean of 5.55. Well below the gap and above the vibrations, the mean gives a refractive index of 2.356, and the birefringence is 0.082, with the lower index for a field along c.", "Born charges in e, as means over directions: Pb +2.80 (principal values +2.14, +3.13 and +3.13), O −2.80 (principal values −3.13, −3.13 and −2.14).", "Static permittivity, with the ions free and the cell held: 18.1 in the plane of a and b and 7.39 along c, with a mean of 14.5. Of the 8.96 that the ions add to the mean, 8.26 comes from the vibration at 248 cm⁻¹ (kinetic energy 93% O). The polar vibrations' mean frequency, weighted by what each adds and taken over inverse squares, is 255 cm⁻¹.", "Optical vibrations at Γ, without the longitudinal shift, in cm⁻¹: 83 (×2), 150, 248* (×2), 346, 413*, 414 (×2). Those marked * are infrared-active. The lowest one's kinetic energy is 100% Pb, and the highest one's 100% O. With the field that a long polar wave brings, the highest frequency in any direction is 488 cm⁻¹, and that vibration's kinetic energy is 93% O."]}, "run_times": {"this_calculation": ["Our DFT code, r²SCAN DFPT Γ-point phonons, permittivity and Born charges with their ground state (4 atoms, 245 k-points, 384-point k-mesh for the field's response in a reduced basis, 1,152-point k-mesh for the sum of the electric susceptibility): 49 s on 4 vCPUs (AMD EPYC)."]}}